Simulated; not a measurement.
{"film": "amorphous SiO₂ of low density", "guest": "Sc", "charge": "+1", "method": "Plane-wave PAW DFT in our DFT code, at Γ, in fixed periodic cells with one added atom of the guest. Many starts were proposed by a learned potential, and r²SCAN found every structure here, with a cutoff of 330 eV, coarse grids and a held total spin. Energies are single points at those structures, with a free spin and the program's search for lower electronic states, in r²SCAN, r²SCAN+rVV10 and PBEsol at 570 eV, and in HSE06 and DD-PBE0 at 510 eV. (The cutoffs are smooth, and the program's warnings quote their upper ends, 10% higher.) Another method may prefer another site, spin or path than r²SCAN's. DD-PBE0 is PBE0 with 1/ε∞ of exact exchange, here 0.51. A full shell with a wide gap was tested for a magnetic state only in r²SCAN. There is no spin–orbit coupling, and no thermal or zero-point term. A cell's highest filled and lowest empty Kohn–Sham levels are given where they lie at the guest, shifted for its images, which can put them outside the gap.", "cells": "The film is modelled by 5 periodic cells, with no surface, which were chosen from 12 for a low energy and a wide gap. Each was built from chosen groups, with no dangling bond, by Wooten, Winer and Weaire's bond switching on our own rough springs, at a chosen 1.8 g/cm³, so its chemistry is assumed, and a deposited film has more defects. The learned potential PET-MAD-S 1.6 then relaxed each, with or without a brief anneal, and kept whichever of 60 or more local disturbances lowered it, and r²SCAN+rVV10 relaxed it to zero stress. This record uses 2 of them.", "check_against_measurements": "This film and charge haven't been checked. In the method's main check, which it missed, singly charged ions' barriers in SiO₂ and As₂Se₃ were about a quarter too low. Six looser comparisons were from 56% too low to 31% too high, and four disputed or doubtful measurements were missed by factors of 2 to 9.", "known_errors": "Cells' barriers scatter by a median 21% of their mean. A missed chain leaves a barrier too high, and a missed site too low. Searched twice as hard from another seed, 11 barriers under 2.8 eV moved by a mean of 7% (37% at worst). Higher ones are usually too high: 11 moved by a mean of 12% (39% at worst), mostly downwards. The RPA, at r²SCAN's structures, differed from 113 full shells' barriers by a mean of 4%, and VASP's r²SCAN from 14 barriers by 1%. In cells four times as large, 9 barriers at charge +1 moved by a mean of 1.4%, and 3 other saddles weren't found again. Real films have rarer and deeper traps, and other defects, than a few small cells do.", "film_alone": {"atoms_in_a_cell": {"Si": 36, "O": 72}, "density_g_per_cm3": 1.97, "r²SCAN_permittivity_at_Γ_as_a_median_of_three_cells": {"static": 3.31, "optical": 1.98}, "gap_at_Γ_eV": {"r²SCAN": 6.48, "r²SCAN+rVV10": 6.36, "PBEsol": 5.73, "HSE06": 7.53, "DD-PBE0": 10.99}}, "definitions": "A cell's barrier is the highest top on the lowest chain of hops found that takes the guest from its lowest site to a site at least 10 Å away, and counts from the lowest site. The search, in r²SCAN, pulled the guest from the low sites in many directions, ran elastic bands between some of them, converged the saddles that mattered, and relaxed to both sides of each. The other methods were run only at the first site and r²SCAN's one or two highest tops, so they can miss their own highest. It's that atom's own barrier, with no field and no other defect. The charge is the whole cell's, and the barrier has no correction for its images. The film's strain energy is that of its atoms as they stand, with the guest taken away, over the untouched film. Its lasting change compares the last site with the first, each emptied and relaxed. Two of the film's atoms count as bonded up to 0.33 Å over their covalent radii's sum, unless both are Si, Ge, B or P and they share two or more N, O or C neighbours. A bond is listed as broken or made only if their distance also changes by over 0.5 Å, and a metal's contacts with metals, Si or Ge aren't listed.", "this_charge's_mean_energy_over_the_stablest_at_mid-gap_eV": {"r²SCAN": 0.0, "HSE06": 0.0}, "mean_barrier_eV": {"r²SCAN": 3.28, "r²SCAN+rVV10": 3.35, "PBEsol": 3.08, "HSE06": 3.33, "DD-PBE0": 3.72}, "methods_spread_percent_of_r²SCAN's": 20, "methods_agree_on_the_cells'_order": true, "rates": {"about": "log₁₀ of the rate a second of such a move, from each method's mean barrier, with an assumed prefactor of 10¹³ a second, no field, and the film and the charge unchanged. An error of 0.2 eV is 1.5 powers of ten at 400 °C.", "100 °C": {"r²SCAN": -31.3, "r²SCAN+rVV10": -32.2, "PBEsol": -28.6, "HSE06": -32.0, "DD-PBE0": -37.2, "r²SCAN's_slowest_and_fastest_cells": [-34.3, -28.2]}, "400 °C": {"r²SCAN": -11.6, "r²SCAN+rVV10": -12.1, "PBEsol": -10.1, "HSE06": -11.9, "DD-PBE0": -14.9, "r²SCAN's_slowest_and_fastest_cells": [-13.2, -9.9]}}, "by_cell": {"cell 1": {"search": "12 paths that a learned potential proposed, 400 pulls (75 of them drawing together atoms of the film that had lost a bond) and 7 bands met 200 sites and 64 converged saddles, in 14,572 force calls, of which the last 7,821 gained little or nothing.", "barrier_eV": {"r²SCAN": 3.05, "r²SCAN+rVV10": 3.08, "PBEsol": 2.91, "HSE06": 3.31, "DD-PBE0": 3.65, "r²SCAN in VASP 6.6.1": 3.07}, "r²SCAN": {"lowest_site": {"film's_bonds_changed": {"broken": {"Si–O": 1}}, "neighbours_Å": "O 1.85, O 2.06, O 2.12, O 2.20, O 2.23", "guest's_Bader_charge_e": 2.12, "cell's_moment_μB": 0, "highest_filled_level": {"over_the_film's_valence_edge_eV": 0.5, "share_on_the_guest": 0.02}, "lowest_empty_level": {"over_the_film's_valence_edge_eV": 3.95, "share_on_the_guest": 0.79}, "film's_strain_energy_eV": 8.72, "atoms_within_3.6_Å_of_the_guest_xyz": "O -0.68 -1.67 -0.38; O -0.81 1.66 -0.91; O 1.48 0.61 -1.38; O -0.45 0.45 2.10; O 1.06 1.84 0.68; Si 0.96 2.33 -1.01; Si 0.30 1.97 2.11; Si -2.05 1.90 -1.97; Si -1.84 -0.13 2.89; Si -1.02 -3.10 -1.07; O -2.98 -0.05 1.76; Si 2.42 -0.07 -2.57"}, "highest_top": {"distance_from_the_lowest_site_Å": 5.5, "film's_bonds_changed_since_then": {"broken": {"Si–O": 2}, "made": {"Si–Si": 1, "Si–O": 2}}, "neighbours_Å": "O 1.73, O 2.31, O 2.37, O 2.39, O 2.76", "cell's_moment_μB": 0, "lowest_empty_level": {"over_the_film's_valence_edge_eV": 3.16, "share_on_the_guest": 0.87}, "film's_strain_energy_eV": 10.03, "atoms_within_3.6_Å_of_the_guest_xyz": "O 0.54 -0.21 1.63; O -0.80 1.27 -1.76; O -0.79 2.15 0.61; O 1.58 1.79 0.12; O -1.78 -1.66 1.30; Si 0.69 2.49 1.40; Si -1.51 2.49 -0.84; O -1.80 -2.28 -1.13; Si 0.24 0.22 3.41; O 0.69 1.80 2.84; Si -1.75 -2.99 0.34; O -1.42 0.06 3.27; O -1.50 -0.73 -3.18"}, "hops": [{"top_eV": 1.22, "neighbours_at_the_top_Å": "O 1.83, O 1.95, O 2.17, O 2.17, O 2.36", "next_site_eV": 0.5, "neighbours_there_Å": "O 1.85, O 1.89, O 2.22, O 2.31, O 2.55, O 2.73", "guest_moves_Å": 2.5, "film's_largest_move_Å": 1.7, "lesser_sites_passed": 2}, {"top_eV": 2.26, "neighbours_at_the_top_Å": "O 1.78, O 2.04, O 2.18, O 2.34, O 2.82", "next_site_eV": 1.64, "neighbours_there_Å": "O 1.80, O 2.07, O 2.18, O 2.21, O 2.58", "guest_moves_Å": 2.6, "film's_largest_move_Å": 1.3, "lesser_sites_passed": 2}, {"top_eV": 2.83, "neighbours_at_the_top_Å": "O 1.87, O 2.15, O 2.29, O 2.30, O 2.37, O 2.40", "next_site_eV": 2.14, "neighbours_there_Å": "O 1.88, O 1.92, O 2.13, O 2.31, O 2.34", "guest_moves_Å": 1.2, "film's_largest_move_Å": 1.6}, {"top_eV": 3.05, "neighbours_at_the_top_Å": "O 1.73, O 2.31, O 2.37, O 2.39, O 2.76", "next_site_eV": 2.44, "neighbours_there_Å": "O 1.67, O 2.25, O 2.28, O 2.52", "guest_moves_Å": 4.9, "film's_largest_move_Å": 3.1, "lesser_sites_passed": 4}, {"top_eV": 3.03, "top_is": "the highest point of a pull or a band, as no saddle converged", "neighbours_at_the_top_Å": "O 1.66, O 2.43, O 2.49, O 2.52, O 2.89", "next_site_eV": 1.96, "neighbours_there_Å": "O 1.67, O 2.33, O 2.38, O 2.38, O 2.40", "guest_moves_Å": 4.7, "film's_largest_move_Å": 4.6, "lesser_sites_passed": 2}, {"top_eV": 3.01, "neighbours_at_the_top_Å": "O 1.65, O 2.29, O 2.79, O 2.82, O 2.82", "next_site_eV": 2.71, "neighbours_there_Å": "O 1.66, O 2.46, O 2.48, O 2.49, O 2.65", "guest_moves_Å": 7.2, "film's_largest_move_Å": 5.0, "lesser_sites_passed": 3}], "film's_bonds_changed_at_the_end": {"broken": {"Si–O": 3}, "made": {"Si–Si": 1, "Si–O": 2}}, "lasting_change_in_the_film_eV": 7.04}}, "cell 2": {"search": "11 paths that a learned potential proposed, 528 pulls (90 of them drawing together atoms of the film that had lost a bond) and 10 bands met 271 sites and 64 converged saddles, in 21,063 force calls, of which the last 7,352 gained little or nothing.", "barrier_eV": {"r²SCAN": 3.5, "r²SCAN+rVV10": 3.62, "PBEsol": 3.25, "HSE06": 3.34, "DD-PBE0": 3.8}, "r²SCAN": {"lowest_site": {"film's_bonds_changed": {"broken": {"Si–O": 2}, "made": {"Si–Si": 1}}, "neighbours_Å": "O 1.86, O 1.89, O 2.30, O 2.34, O 2.36", "cell's_moment_μB": 0, "lowest_empty_level": {"over_the_film's_valence_edge_eV": 4.38, "share_on_the_guest": 0.75}, "film's_strain_energy_eV": 9.39, "atoms_within_3.6_Å_of_the_guest_xyz": "O -0.70 -0.08 1.73; O -1.12 -1.42 -0.58; O 2.26 -0.37 0.25; O -0.08 2.34 -0.08; O -0.25 0.98 -2.13; Si 0.02 2.58 -1.73; Si -1.26 -1.25 2.70; O 1.46 -2.75 0.99; Si -2.03 -2.00 -1.76; Si 2.65 -1.71 1.22; Si -0.90 -0.03 -3.34; Si 3.45 0.84 0.15"}, "highest_top": {"distance_from_the_lowest_site_Å": 10.8, "film's_bonds_changed_since_then": {"broken": {"Si–Si": 1, "Si–O": 2}, "made": {"Si–O": 2, "Si–Si": 1}}, "neighbours_Å": "O 1.65, O 2.29, O 2.34", "guest's_Bader_charge_e": 1.87, "cell's_moment_μB": 0, "highest_filled_level": {"over_the_film's_valence_edge_eV": 0.28, "share_on_the_guest": 0.22}, "lowest_empty_level": {"over_the_film's_valence_edge_eV": 4.66, "share_on_the_guest": 0.66}, "film's_strain_energy_eV": 9.02, "atoms_within_3.6_Å_of_the_guest_xyz": "O 1.02 0.99 0.85; O 0.53 -2.22 -0.19; O -1.50 0.56 -1.71; Si 0.02 -2.47 -1.76; O -1.54 -2.03 -1.66; O 0.77 -1.40 -2.71; Si -2.51 -0.76 -1.96; O -0.87 3.07 -1.65"}, "hops": [{"top_eV": 2.49, "neighbours_at_the_top_Å": "O 1.78, O 2.15, O 2.19, O 2.44, O 2.61", "next_site_eV": 1.2, "neighbours_there_Å": "O 1.86, O 2.29, O 2.33, O 2.37, O 2.70", "guest_moves_Å": 2.6, "film's_largest_move_Å": 1.5, "lesser_sites_passed": 2}, {"top_eV": 3.14, "neighbours_at_the_top_Å": "O 1.77, O 2.17, O 2.19, O 2.78", "next_site_eV": 1.94, "neighbours_there_Å": "O 1.85, O 1.86, O 2.24, O 2.27", "guest_moves_Å": 2.5, "film's_largest_move_Å": 2.4, "lesser_sites_passed": 1}, {"top_eV": 3.1, "neighbours_at_the_top_Å": "O 1.86, O 1.89, O 2.17, O 2.61, O 2.69, O 2.86", "next_site_eV": 1.94, "neighbours_there_Å": "O 1.91, O 2.11, O 2.12, O 2.19, O 2.27, O 2.72", "guest_moves_Å": 3.5, "film's_largest_move_Å": 1.6, "lesser_sites_passed": 3}, {"top_eV": 2.72, "neighbours_at_the_top_Å": "O 1.95, O 1.96, O 2.03, O 2.23, O 2.41, O 2.89", "next_site_eV": 1.6, "neighbours_there_Å": "O 1.85, O 2.00, O 2.15, O 2.26, O 2.28", "guest_moves_Å": 0.9, "film's_largest_move_Å": 1.4, "lesser_sites_passed": 3}, {"top_eV": 3.02, "neighbours_at_the_top_Å": "O 1.80, O 1.81", "next_site_eV": 1.99, "neighbours_there_Å": "O 1.84, O 1.92, O 2.14, O 2.57", "guest_moves_Å": 3.9, "film's_largest_move_Å": 1.6, "lesser_sites_passed": 2}, {"top_eV": 3.5, "neighbours_at_the_top_Å": "O 1.65, O 2.29, O 2.34", "next_site_eV": 3.08, "neighbours_there_Å": "O 1.66, O 2.34, O 2.43, O 2.79, O 2.95", "guest_moves_Å": 5.5, "film's_largest_move_Å": 6.4, "lesser_sites_passed": 3}], "film's_bonds_changed_at_the_end": {"broken": {"Si–Si": 1, "Si–O": 2}, "made": {"Si–O": 2, "Si–Si": 1}}, "lasting_change_in_the_film_eV": 7.83}}}, "doubts": ["Some of these results are doubtful; see the notes after them."], "notes_on_the_results": {"doubts": ["In cell 1 the guest leaves the film damaged, so a lower way probably exists, which may be a collective one.", "In cell 2 the guest leaves the film damaged, so a lower way probably exists, which may be a collective one."]}, "run_times": ["further relaxations at one charge, in r²SCAN at the searches' cutoff, in our DFT code, 2 runs (109 atoms): 78 to 82 s each on one H100.", "a stretch of the search for hops, in r²SCAN at the searches' cutoff, in our DFT code, 4 runs (109 atoms): 303 to 1,600 s each on one H100.", "searches for saddles and their ends with a learned potential, and not DFT, 4 runs (109 atoms): 562 to 706 s each on one shared H100.", "saddles from proposed paths, in r²SCAN at the searches' cutoff, in our DFT code, 2 runs (109 atoms): 226 to 247 s each on one H100.", "single points in r²SCAN, with the search for lower states, in our DFT code, 8 runs (108 to 109 atoms): 62 to 1,534 s each on 8 vCPUs (AMD EPYC 9755).", "single points in r²SCAN, then r²SCAN+rVV10, then PBEsol, with the search for lower states, in our DFT code, 5 runs (109 atoms): 192 to 369 s each on 8 vCPUs (AMD EPYC 9755).", "single points in HSE06, then DD-PBE0, with the search for lower states, in our DFT code, 5 runs (109 atoms): 27 to 36 s each on one H100.", "relaxations of the film with the guest taken out, in r²SCAN at the searches' cutoff, in our DFT code, 2 runs (108 atoms): 451 to 588 s each on 4 vCPUs (AMD EPYC 9755)."]}